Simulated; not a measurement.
{"material": "amorphous Al₂SiO₅", "defect": "O vacancy", "method": "These results are calculated by density functional theory, in the hybrid HSE06 unless a key names another functional. The film is modelled by 6 periodic cells, with no surface, which were chosen from 8 for a low energy, a wide gap and few dangling bonds. First the learned potential PET-MAD-S 1.6 quenched them from the melt at about 70 K/ps, with springs to keep hot anions from pairing. r²SCAN then aged each by keeping whichever of over 100 local disturbances lowered it, and r²SCAN+rVV10 relaxed it to zero stress. Plain r²SCAN then relaxed its atoms once more. Each site is a random O atom of a cell. The film only relaxes about the defect, and isn't melted or annealed with it. The search can move the defect by a bond or more, and to another place at each charge. Our plane-wave PAW DFT code relaxed each charge at fixed volume and spin, first in r²SCAN (500 eV) from distorted starts and from the neighbouring charges' structures, and then in HSE06 (450 eV) from the best of those, at the k-point (¼, ¼, ¼), with Γ too for the band edges. Spin–orbit coupling and zero-point motion are left out. Charged cells have Kumagai and Oba's correction, and vertical levels that of Gake et al., both in our own code, with the film's dielectric constants from perturbation theory in r²SCAN, at Γ in one to three of its cells.", "known_error": "In our tests, mostly on vacancies, H and main-group guests in oxides and nitrides, a site's thermodynamic level in HSE06 moved by 0.05 eV in VASP at the same structures (root mean square), by 0.2 in a cell four times as large, and by 0.2 with 60% more starts, which moved a mean of six sites by 0.1. Most hardly moved, and a few by 1 eV or more. Those starts moved HSE06's vertical levels by 0.4 eV, and formation energies in both HSE06 and r²SCAN by 0.2, apart from two sites in Si₃N₄. Where we compared them, HSE06's gaps of such cells lay from about 1.5 eV under measured ones (SiO₂ and AlN) to about 1 over (Nb₂O₅), so whether a level near an edge is in a real film's gap isn't settled.", "check_against_measurements": "In HSE06, eleven vertical levels in amorphous oxides were 0.9 eV from measured absorption, photoemission and detrapping energies (root mean square), which misses our bar of 0.6, though an absorption also has the attraction that these leave out. The error in a change was 1.2 eV, against 2.1 for predicting none. HSE06's thermodynamic levels in two silicate glasses failed against redox potentials in melts: under 80% of pairs were in order, and changes were worse than predicting none. A melt compensates each charge and these cells don't, and the errors follow the defect's charge, by about 1 eV for each unit.", "warnings": ["Some of these results are doubtful; see the notes after them."], "definitions": "A level is the Fermi level at which two relaxed charges are equal in energy, whatever barrier lies between them. A vertical level keeps the atoms of its first charge, and has no attraction between electron and hole. Each method's edges are its own highest filled and lowest empty levels of the same cell with nothing added. They can be tail states, and they and the film's own traps can lie on the miscoordinated atoms that a fast quench leaves. U is the level at which a charge gains an electron less that at which it loses one. It is given only at sites where every carrier is on or beside the defect, so its mean needn't be the difference of the mean levels. A carrier counts as spread if under about half of it lies in a sphere of 15 atoms' volume. So small a cell can't hold a shallow, hydrogen-like state. A state with no unpaired electron is spin-restricted. Each method has its own state of each charge, which is the lowest that it found, except that one with a spread carrier has to be 0.7 eV lower to count, and one with a carrier trapped elsewhere 0.5 eV. Charges that weren't tried can be lower, as the film itself can trap further carriers. A bond is any contact within 0.45 Å of the covalent radii's sum that no third atom bridges at over 80°. Formation energies have the Fermi level at the method's own valence edge, and exchange atoms with O₂ molecules. They leave out what the glass itself gained, where undoing the defect shows a gain. That as first relaxed is of the vacancy where it was made, with no search. An atom's spin or share is that in its Voronoi cell.", "charges_tried": ["+2", "+1", "0", "−1", "−2"], "site": "5 of 6", "place_angstrom": [5.08, 3.29, 5.51], "bonds_of_the_O_that_was_there_in_r2scan": "Al at 1.77, Al at 1.83, Al at 1.84 Å", "the_host_cells_atoms_by_number_of_bonds_in_r2scan": {"Al": {"4": 16, "5": 10, "6": 2}, "O": {"2": 27, "3": 42, "4": 1}, "Si": {"4": 12, "5": 2}}, "structure_before_relaxing_made_from_the_r2scan_host": {"lattice_angstrom": [[11.009, -0.311, -0.228], [-0.307, 11.011, 0.206], [-0.23, 0.211, 10.823]], "positions_angstrom": {"Al1": [6.0, 6.7, 10.81], "Al2": [8.06, 6.81, 1.91], "Al3": [0.37, 4.8, 1.29], "Al4": [4.64, 6.06, 7.25], "Al5": [0.9, 2.07, 6.9], "Al6": [4.63, 9.27, 8.98], "Al7": [7.12, 8.75, 8.77], "Al8": [1.11, 8.43, 4.56], "Al9": [6.62, 0.71, 7.56], "Al10": [6.3, 3.85, 6.67], "Al11": [0.59, 6.85, 8.9], "Al12": [0.05, 7.91, 0.75], "Al13": [3.4, 9.08, 6.55], "Al14": [-0.31, 6.62, 5.74], "Al15": [2.68, 6.53, 0.57], "Al16": [4.84, 7.39, 2.57], "Al17": [1.22, 1.0, 9.64], "Al18": [4.71, 1.25, 10.15], "Al19": [0.21, 3.63, 4.38], "Al20": [6.1, 2.86, 4.04], "Al21": [9.0, 5.83, 9.9], "Al22": [4.12, 9.52, 1.2], "Al23": [1.09, 2.27, 1.63], "Al24": [0.47, 10.27, 6.88], "Al25": [3.29, 3.5, 5.77], "Al26": [4.14, 1.19, 2.29], "Al27": [9.71, 8.65, 3.17], "Al28": [2.98, 5.96, 4.7], "O29": [5.08, 4.39, 8.02], "O30": [6.64, 10.28, 4.28], "O31": [3.37, 5.22, 1.55], "O32": [9.57, 10.31, 3.63], "O33": [1.33, 3.64, 0.29], "O34": [3.64, 7.84, 1.3], "O35": [0.73, 3.86, 2.71], "O36": [11.27, 4.82, 8.83], "O37": [3.42, 10.2, 7.92], "O38": [9.53, 7.81, 12.54], "O39": [-0.74, 7.38, 10.05], "O40": [7.59, 7.9, 7.38], "O41": [7.44, 3.87, 5.0], "O42": [5.1, 1.23, 8.37], "O43": [0.92, 9.38, 3.14], "O44": [0.21, 7.14, 7.27], "O45": [4.15, 7.03, 4.07], "O46": [3.03, 1.08, 9.53], "O47": [4.92, 1.11, 3.83], "O48": [6.05, 10.01, 8.21], "O49": [10.23, 1.93, 3.92], "O50": [1.41, 6.71, 4.77], "O51": [5.23, 3.67, 2.74], "O52": [3.39, 5.31, 6.29], "O53": [10.36, 1.86, 0.96], "O54": [8.44, 0.55, 7.99], "O55": [6.32, 5.76, 6.58], "O56": [4.77, 2.99, 10.34], "O57": [8.71, 6.09, 5.76], "O58": [4.83, 5.66, 10.19], "O59": [2.82, 4.45, 9.2], "O60": [7.4, 10.8, 1.78], "O61": [1.57, 0.4, 7.8], "O62": [1.4, 3.33, 5.67], "O63": [1.69, 9.21, 6.05], "O64": [8.33, 5.56, 3.1], "O65": [8.27, 5.51, 8.35], "O66": [9.5, 4.51, 11.1], "O67": [4.2, 7.79, 7.51], "O68": [3.07, 4.32, 4.02], "O69": [7.25, 2.01, 3.01], "O70": [2.05, 7.24, 9.79], "O71": [1.07, 2.61, 8.75], "O72": [1.05, 0.82, 2.86], "O73": [1.0, 6.44, 1.28], "O74": [7.39, 2.65, 7.45], "O75": [6.27, 0.85, 5.9], "O76": [1.58, 0.84, 0.61], "O77": [9.24, 2.78, 9.27], "O78": [4.27, 9.83, 5.28], "O79": [5.79, 8.08, 9.75], "O80": [0.28, 11.6, 5.72], "O81": [7.87, 8.38, 2.93], "O82": [10.21, 4.68, 4.69], "O83": [-0.73, 11.54, 9.81], "O84": [3.08, 2.0, 6.83], "O85": [10.14, 2.19, 6.81], "O86": [8.45, 9.37, 9.63], "O87": [7.81, 2.2, 0.4], "O88": [6.2, 6.7, 1.74], "O89": [7.98, 6.28, 0.12], "O90": [10.38, 7.8, 4.56], "O91": [9.98, 9.68, 7.44], "O92": [5.42, 9.14, 2.36], "O93": [0.95, 9.41, 0.73], "O94": [3.01, 2.53, 2.1], "O95": [3.02, 10.62, 2.09], "O96": [5.51, 1.0, 1.14], "O97": [4.38, 10.29, 10.47], "Si98": [3.69, 4.0, 2.53], "Si99": [7.77, 6.37, 7.09], "Si100": [7.14, 1.33, 1.6], "Si101": [8.93, 2.17, 7.82], "Si102": [6.91, 9.68, 2.84], "Si103": [8.55, 4.94, 4.53], "Si104": [4.4, 4.27, 9.52], "Si105": [9.3, 10.37, 8.72], "Si106": [1.29, 10.52, 1.91], "Si107": [3.41, 0.83, 7.93], "Si108": [1.3, 4.02, 9.49], "Si109": [9.34, 2.64, 0.05], "Si110": [5.34, 10.96, 4.97], "Si111": [10.85, 0.48, 3.82]}}, "gap_in_hse06_ev": 5.68, "gap_in_r2scan_ev": 4.56, "levels": [{"charges": "+2/+1", "above_valence_edge_in_hse06_ev": 4.97, "below_conduction_edge_in_hse06_ev": 0.71, "above_valence_edge_in_r2scan_ev": 4.06}, {"charges": "+1/0", "above_valence_edge_in_hse06_ev": 2.68, "below_conduction_edge_in_hse06_ev": 3.01, "above_valence_edge_in_r2scan_ev": 1.84}, {"charges": "0/−1", "above_valence_edge_in_hse06_ev": 5.63, "below_conduction_edge_in_hse06_ev": 0.06, "above_valence_edge_in_r2scan_ev": 4.82}, {"charges": "−1/−2", "above_valence_edge_in_hse06_ev": 5.47, "below_conduction_edge_in_hse06_ev": 0.22, "above_valence_edge_in_r2scan_ev": 4.73}, {"charges": "+2/0", "above_valence_edge_in_hse06_ev": 3.82, "below_conduction_edge_in_hse06_ev": 1.86, "above_valence_edge_in_r2scan_ev": 2.95}, {"charges": "0/−2", "above_valence_edge_in_hse06_ev": 5.55, "below_conduction_edge_in_hse06_ev": 0.14, "above_valence_edge_in_r2scan_ev": 4.78}], "vertical_levels": [{"from_charge": "+1", "to_charge": "+2", "above_valence_edge_in_hse06_ev": -0.46, "below_conduction_edge_in_hse06_ev": 6.14, "notes_on_hse06": ["Here it lies within the valence band."]}, {"from_charge": "+1", "to_charge": "0", "above_valence_edge_in_hse06_ev": 4.55, "below_conduction_edge_in_hse06_ev": 1.13}, {"from_charge": "0", "to_charge": "+1", "above_valence_edge_in_hse06_ev": -0.04, "below_conduction_edge_in_hse06_ev": 5.72, "notes_on_hse06": ["Here it lies within the valence band."]}, {"from_charge": "−1", "to_charge": "0", "above_valence_edge_in_hse06_ev": 3.59, "below_conduction_edge_in_hse06_ev": 2.09}, {"from_charge": "−1", "to_charge": "−2", "above_valence_edge_in_hse06_ev": 7.07, "below_conduction_edge_in_hse06_ev": -1.39, "notes_on_hse06": ["Here it lies within the conduction band."]}, {"from_charge": "−2", "to_charge": "−1", "above_valence_edge_in_hse06_ev": 3.08, "below_conduction_edge_in_hse06_ev": 2.61}], "u_by_charge_in_hse06_ev": {"+1": -2.29, "0": 2.95, "−1": -0.16}, "neutral_formation_energy_as_first_relaxed_in_hse06_ev": 6.8, "neutral_formation_energy_as_first_relaxed_in_r2scan_ev": 7.09, "states_in_hse06": [{"charge": "+2", "unpaired_electrons": 0, "lowest_of_the_charges_tried_at_fermi_levels": "below 3.82 eV", "formation_energy_in_hse06_ev": -1.7, "formation_energy_in_r2scan_ev": 0.25, "correction_included_in_hse06_ev": 0.85, "O_atoms_that_moved_over_1.2_angstrom_and_may_have_moved_the_defect": 1, "other_minima": [{"uncorrected_energy_over_this_in_hse06_ev": 1.57, "unpaired_electrons": 0}], "unpaired_electrons_tried_in_either_method": [0], "starts": {"HSE06": 2, "r²SCAN": 11}, "largest_force_ev_per_angstrom": 0.03, "relaxed_positions_of_atoms_that_moved_over_0.15_angstrom": {"Al1": [6.17, 6.62, 10.51], "Al2": [8.26, 6.87, 1.61], "Al4": [4.65, 6.19, 7.61], "Al5": [0.94, 2.21, 6.97], "Al8": [1.03, 8.3, 4.58], "Al10": [6.16, 3.77, 6.94], "Al11": [0.85, 6.82, 8.96], "Al12": [0.19, 7.95, 0.62], "Al13": [3.23, 9.04, 6.62], "Al14": [1.12, 5.67, 6.02], "Al15": [2.69, 6.49, 0.78], "Al16": [5.14, 7.33, 2.4], "Al20": [5.86, 2.29, 4.16], "Al21": [9.29, 5.78, 9.67], "Al24": [0.47, 10.43, 6.84], "Al25": [3.54, 3.63, 6.01], "Al27": [9.82, 8.75, 2.98], "Al28": [3.5, 6.02, 4.62], "O29": [4.64, 3.88, 7.83], "O30": [6.59, 10.06, 4.28], "O31": [3.48, 5.12, 1.63], "O32": [9.64, 10.24, 3.88], "O34": [3.7, 7.77, 1.43], "O36": [11.2, 4.87, 8.99], "O38": [9.59, 8.06, 12.24], "O39": [-0.55, 7.47, 9.9], "O41": [5.31, 3.32, 5.48], "O44": [0.95, 6.8, 7.26], "O45": [4.81, 6.8, 3.96], "O47": [4.81, 0.8, 3.83], "O50": [1.89, 6.76, 4.71], "O51": [5.0, 3.07, 2.76], "O52": [3.51, 5.48, 6.34], "O55": [6.28, 5.57, 6.96], "O57": [8.36, 6.06, 5.48], "O58": [5.06, 5.64, 9.47], "O59": [2.75, 4.54, 9.38], "O62": [1.35, 3.8, 5.9], "O63": [1.52, 9.23, 6.03], "O64": [8.87, 5.76, 2.86], "O65": [8.61, 5.48, 8.1], "O67": [4.09, 7.87, 7.66], "O68": [3.23, 4.31, 4.16], "O69": [7.22, 1.93, 3.16], "O70": [2.21, 7.18, 9.97], "O75": [6.17, 0.77, 5.77], "O78": [4.22, 9.55, 5.33], "O80": [0.39, 11.82, 5.75], "O81": [7.98, 8.39, 2.78], "O82": [10.6, 5.0, 4.78], "O87": [7.77, 2.32, 0.54], "O88": [6.38, 6.58, 1.44], "O89": [8.15, 6.28, -0.2], "O90": [10.29, 7.52, 4.27], "O92": [5.55, 9.1, 2.18], "O93": [1.18, 9.38, 0.73], "O94": [2.81, 2.47, 2.16], "Si98": [3.6, 3.86, 2.61], "Si103": [9.44, 6.08, 4.31], "Si104": [4.31, 4.15, 9.41], "Si108": [1.23, 4.04, 9.63], "Si110": [5.27, 10.67, 4.96]}}, {"charge": "+1", "unpaired_electrons": 1, "carriers": "on or beside the defect", "formation_energy_in_hse06_ev": 3.27, "formation_energy_in_r2scan_ev": 4.31, "correction_included_in_hse06_ev": 0.22, "O_atoms_that_moved_over_1.2_angstrom_and_may_have_moved_the_defect": 1, "atoms_with_most_spin": [{"atom": "Si103", "spin": 0.67, "from_where_the_vacancy_was_made_angstrom": 4.2, "bonds": "O at 1.57, O at 1.68, O at 1.68 Å"}], "other_minima": [{"uncorrected_energy_over_this_in_hse06_ev": -0.21, "unpaired_electrons": 1, "carriers": "some trapped elsewhere in the film"}], "unpaired_electrons_tried_in_either_method": [1], "starts": {"HSE06": 2, "r²SCAN": 21}, "largest_force_ev_per_angstrom": 0.047, "relaxed_positions_of_atoms_that_moved_over_0.15_angstrom": {"Al10": [6.13, 3.82, 6.94], "Al14": [-0.12, 6.67, 5.76], "Al20": [5.8, 2.38, 4.17], "O29": [5.04, 4.49, 8.18], "O41": [5.19, 3.31, 5.54], "O44": [0.37, 7.18, 7.29], "O45": [4.37, 6.88, 4.08], "O47": [4.8, 0.85, 3.84], "O50": [1.6, 6.82, 4.79], "O51": [4.96, 3.14, 2.78], "O58": [4.78, 5.65, 10.39], "O69": [7.17, 1.97, 3.18], "O77": [9.07, 2.77, 9.31], "O78": [4.29, 9.58, 5.32], "O82": [10.44, 4.79, 4.65], "O84": [3.25, 2.01, 6.82], "O87": [7.76, 2.33, 0.57], "O94": [2.82, 2.46, 2.07], "Si98": [3.53, 3.88, 2.55], "Si103": [8.78, 4.99, 4.47], "Si104": [4.32, 4.31, 9.67], "Si110": [5.29, 10.74, 4.98]}}, {"charge": "0", "unpaired_electrons": 0, "carriers": "on or beside the defect", "lowest_of_the_charges_tried_at_fermi_levels": "above 3.82 eV and below 5.55 eV", "formation_energy_in_hse06_ev": 5.94, "formation_energy_in_r2scan_ev": 6.15, "O_atoms_that_moved_over_1.2_angstrom_and_may_have_moved_the_defect": 1, "shortest_new_or_shortened_unbridged_contacts_between_the_films_cations": ["Al20–Si103 at 2.71 Å"], "other_minima": [{"uncorrected_energy_over_this_in_hse06_ev": 0.08, "unpaired_electrons": 0}, {"uncorrected_energy_over_this_in_hse06_ev": 0.85, "unpaired_electrons": 0}], "unpaired_electrons_tried_in_either_method": [0, 2], "starts": {"HSE06": 4, "r²SCAN": 36}, "largest_force_ev_per_angstrom": 0.025, "relaxed_positions_of_atoms_that_moved_over_0.15_angstrom": {"Al10": [6.16, 3.82, 6.91], "Al20": [6.34, 3.3, 3.98], "O41": [5.28, 3.4, 5.45], "O47": [4.72, 0.96, 3.87], "O51": [5.28, 3.85, 2.7], "O64": [8.48, 5.65, 3.05], "O75": [6.13, 0.79, 5.97], "O78": [4.32, 9.68, 5.3], "O84": [3.34, 2.03, 6.81]}}, {"charge": "−1", "unpaired_electrons": 1, "carriers": "on or beside the defect", "formation_energy_in_hse06_ev": 11.57, "formation_energy_in_r2scan_ev": 10.97, "correction_included_in_hse06_ev": 0.21, "O_atoms_that_moved_over_1.2_angstrom_and_may_have_moved_the_defect": 1, "shortest_new_or_shortened_unbridged_contacts_between_the_films_cations": ["Al10–Si103 at 2.52 Å"], "atoms_with_most_spin": [{"atom": "Al20", "spin": 0.35, "from_where_the_vacancy_was_made_angstrom": 2.0, "bonds": "O at 1.77, O at 1.77, O at 1.89, O at 1.93 Å"}, {"atom": "Al10", "spin": 0.22, "from_where_the_vacancy_was_made_angstrom": 1.9, "bonds": "O at 1.81, O at 1.81, O at 1.90, Si at 2.52 Å"}, {"atom": "Si103", "spin": 0.11, "from_where_the_vacancy_was_made_angstrom": 4.1, "bonds": "O at 1.61, O at 1.72, O at 1.75, Al at 2.52 Å"}], "other_minima": [{"uncorrected_energy_over_this_in_hse06_ev": -0.14, "unpaired_electrons": 1, "carriers": "some trapped elsewhere in the film"}], "unpaired_electrons_tried_in_either_method": [1], "starts": {"HSE06": 3, "r²SCAN": 48}, "largest_force_ev_per_angstrom": 0.014, "relaxed_positions_of_atoms_that_moved_over_0.15_angstrom": {"Al1": [5.89, 6.76, 10.92], "Al4": [4.83, 6.17, 7.16], "Al10": [6.81, 3.75, 5.92], "Al16": [4.87, 7.45, 2.73], "Al18": [4.7, 1.81, 10.08], "Al20": [5.97, 2.63, 3.85], "Al22": [3.95, 9.43, 1.21], "Al23": [0.94, 2.22, 1.59], "O29": [5.19, 5.3, 8.6], "O31": [3.03, 5.09, 1.69], "O34": [3.49, 7.79, 1.65], "O37": [3.56, 10.3, 7.81], "O40": [7.34, 7.8, 7.33], "O41": [5.14, 3.26, 5.43], "O42": [5.2, 1.35, 8.45], "O44": [0.34, 7.24, 7.33], "O45": [4.38, 6.91, 4.25], "O47": [4.95, 1.0, 3.72], "O50": [1.57, 6.78, 4.83], "O51": [4.94, 3.27, 2.56], "O52": [3.54, 5.26, 6.36], "O53": [10.23, 1.8, 0.88], "O55": [6.45, 5.54, 6.45], "O56": [4.69, 3.47, 10.42], "O57": [8.88, 6.22, 5.86], "O58": [4.27, 6.08, 10.76], "O59": [2.7, 4.62, 9.2], "O64": [8.38, 5.6, 3.25], "O69": [7.22, 2.02, 2.76], "O70": [1.93, 7.3, 9.93], "O72": [0.91, 0.78, 2.79], "O74": [7.51, 2.62, 7.16], "O75": [6.07, 0.66, 5.96], "O78": [4.27, 9.68, 5.1], "O82": [10.37, 4.77, 4.75], "O87": [7.75, 2.15, 0.15], "O89": [7.87, 6.2, 0.23], "O94": [2.76, 2.42, 2.14], "O96": [5.46, 1.06, 0.9], "O97": [4.01, 9.85, 10.41], "Si98": [3.44, 3.87, 2.57], "Si100": [7.11, 1.3, 1.38], "Si103": [8.66, 4.93, 4.68], "Si104": [4.2, 4.81, 9.74]}}, {"charge": "−2", "unpaired_electrons": 0, "carriers": "on or beside the defect", "lowest_of_the_charges_tried_at_fermi_levels": "above 5.55 eV", "formation_energy_in_hse06_ev": 17.04, "formation_energy_in_r2scan_ev": 15.7, "correction_included_in_hse06_ev": 0.9, "O_atoms_that_moved_over_1.2_angstrom_and_may_have_moved_the_defect": 1, "shortest_new_or_shortened_unbridged_contacts_between_the_films_cations": ["Al10–Al20 at 2.45 Å", "Al10–Si103 at 2.65 Å"], "other_minima": [{"uncorrected_energy_over_this_in_hse06_ev": -0.22, "unpaired_electrons": 0, "carriers": "some trapped elsewhere in the film"}, {"uncorrected_energy_over_this_in_hse06_ev": 0.06, "unpaired_electrons": 0}], "unpaired_electrons_tried_in_either_method": [0], "starts": {"HSE06": 3, "r²SCAN": 34}, "largest_force_ev_per_angstrom": 0.033, "relaxed_positions_of_atoms_that_moved_over_0.15_angstrom": {"Al4": [4.93, 5.39, 7.06], "Al6": [4.56, 9.13, 8.92], "Al10": [6.7, 3.63, 5.86], "Al14": [-0.2, 6.72, 5.81], "Al15": [2.74, 6.5, 0.72], "Al16": [4.85, 7.44, 2.72], "Al18": [4.69, 1.82, 10.06], "Al20": [6.18, 2.66, 3.67], "Al22": [3.96, 9.44, 1.18], "Al25": [3.26, 3.58, 5.99], "Al26": [4.19, 1.32, 2.15], "O29": [5.29, 5.32, 8.74], "O31": [3.06, 5.16, 1.88], "O34": [3.48, 7.82, 1.65], "O37": [3.55, 10.41, 7.76], "O41": [4.99, 3.68, 6.47], "O42": [5.17, 1.41, 8.43], "O43": [1.07, 9.44, 3.14], "O44": [0.34, 7.27, 7.33], "O45": [4.4, 6.88, 4.23], "O46": [3.09, 1.24, 9.54], "O47": [5.04, 1.03, 3.65], "O48": [6.04, 10.07, 8.36], "O50": [1.56, 6.81, 4.76], "O51": [4.99, 3.25, 2.47], "O52": [3.27, 5.39, 6.44], "O53": [10.28, 1.84, 0.83], "O55": [6.57, 5.54, 6.39], "O56": [4.66, 3.46, 10.48], "O57": [8.94, 6.21, 5.85], "O58": [4.23, 6.07, 10.82], "O60": [7.36, 10.71, 1.62], "O64": [8.4, 5.61, 3.24], "O67": [4.15, 8.0, 7.58], "O68": [3.28, 4.23, 4.22], "O69": [7.38, 2.05, 2.58], "O70": [1.9, 7.26, 10.0], "O74": [7.52, 2.56, 7.12], "O75": [6.02, 0.68, 5.96], "O77": [9.29, 2.81, 9.08], "O78": [4.24, 9.72, 5.08], "O82": [10.43, 4.81, 4.7], "O85": [10.25, 2.06, 6.73], "O87": [7.8, 2.04, 0.0], "O89": [7.86, 6.17, 0.23], "O94": [2.79, 2.45, 2.19], "O96": [5.51, 1.04, 0.85], "O97": [3.98, 9.86, 10.37], "Si98": [3.51, 3.87, 2.64], "Si100": [7.17, 1.24, 1.26], "Si101": [8.99, 2.11, 7.66], "Si103": [8.69, 4.91, 4.68], "Si104": [4.21, 4.81, 9.79], "Si109": [9.34, 2.62, -0.15]}}], "notes_on_the_results": {"warnings": ["HSE06 often shares a hole between two O in silica, as at five of our six sites of Al there, where spin resonance finds it on one."]}}